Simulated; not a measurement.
{"formula": "IrH2Br6", "space_group": "C2/c", "property": "magnetic ordering temperature, exchange couplings and magnons", "method": {"name": "r²SCAN+rVV10 fit to collinear orders' energies, with a classical Monte Carlo", "program": "The DFT code and UppASD 6.0.2", "known_error": "On insulators in our tests, it came within a quarter of the measured ordering temperature for 8 of 17, and was mostly too high."}, "notes": ["These values belong to the calculated collinear order, which may well not be the real one, and another order would have others.", "The couplings are from the energies of collinear orders, with the relaxed crystal held. 10 runs were made, in cells of up to 36 atoms. The k-meshes have 24 to 45 points.", "The magnons are from linear spin-wave theory without anisotropy.", "The Curie–Weiss temperature is much rougher than an ordering temperature, and can have the wrong sign where couplings compete.", "A coupling's neighbours are the number of such pairs that an atom of its first site has, on average.", "With the same couplings, quantum spins S would have mean-field and Curie–Weiss temperatures (S + 1)/S times as large as these classical ones.", "The values leave out spin–orbit coupling.", "The remaining notes are on the crystal's structure and ground state.", "Without a U, the gap in r²SCAN+rVV10 of a compound with moments on an open d shell can be several times too narrow.", "The magnetic orders were compared without spin–orbit coupling, which is strong on Ir, and can change which is lowest.", "r²SCAN+rVV10 can choose the wrong magnetic order, or give one to a crystal that really has none."], "caution": "Some of these results are doubtful; see the notes after them.", "structure": {"cell": {"a": 13.949, "b": 11.341, "c": 6.353, "beta": 114.44}, "sites": [["Ir", "4e", 0, 0.0832, 0.25], ["H", "8f", 0.1225, 0.4797, 0.8551], ["Br", "8f", 0.1066, 0.0781, 1.0169], ["Br", "8f", 0.117, 0.2293, 0.5051], ["Br", "8f", 0.1346, 0.4051, 0.0493]], "relaxed_in": "r²SCAN+rVV10", "starting_structure": "a calculated one from the Alexandria database"}, "values": {"neel_temperature_K": 5.6, "mean_field_temperature_K": 9.1, "curie_weiss_temperature_K": -6.4, "model_keeps_the_order": true, "magnon_bandwidth_meV": 5.4, "fastest_magnon_speed_km_per_s": 3.5, "slowest_magnon_speed_km_per_s": 1.4, "mean_spins_with_what_they_induce_μB": {"Ir": 1.0}, "chief_couplings": [{"pair": "Ir–Ir", "distance_Å": 3.69, "neighbours": 2, "spins": "opposed", "J_meV": -0.19}, {"pair": "Ir–Ir", "distance_Å": 6.35, "neighbours": 2, "spins": "parallel", "J_meV": 0.17}, {"pair": "Ir–Ir", "distance_Å": 7.4, "neighbours": 2, "spins": "opposed", "J_meV": -0.81}]}, "ground_state": {"method": "r²SCAN+rVV10", "program": "dft", "energy_above_hull_meV_per_atom": 46, "magnetic_order": "antiferromagnetic"}, "notes_on_the_results": {"notes": ["They are fitted to E = −Σ J e·e over pairs of unit vectors, so a positive J favours parallel spins. There are 3 couplings, out to 7.4 Å, which take in those of longer bonds. The fit misses the energies by 0.07 meV per spin, where those energies span 2.2 meV per spin. So large a misfit could hide weak couplings that matter, so the results are rough.", "All of one atom's couplings add up to: Ir +2.35 meV. In such a sum each counts as positive where it favours this order. In the model, parallel spins lie 2.0 meV per spin above this order, with the structure held.", "In the model this order is stable against every small turn, so no spiral, canting or other order lies lower.", "The remaining notes are on the crystal's structure and ground state.", "The crystal's relaxation moved far from the starting structure.", "Spin–orbit coupling takes the ground state's largest spin moment from 0.44 to 0.27 μB."]}, "run_times": {"this_property": ["r²SCAN+rVV10 single point, 10 runs (spin-polarised): from 10 s (18 atoms, 45 k-points) to 59 s (36 atoms, 30 k-points) on 16 vCPUs (Intel Xeon), summing to 4.8 min.", "UppASD, classical Heisenberg Monte Carlo temperature scan with the model's ground state and spin waves (2 spins and 6 couplings per cell, supercells of some thousands of spins): 12 s on 16 vCPUs (Intel Xeon).", "Together these used 80 vCPU-minutes."]}}